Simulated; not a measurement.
{"formula": "Cs2NpBr4Cl2", "space_group": "C2/m", "property": "refractive index and optical absorption", "method": {"name": "r²SCAN+rVV10 by independent particles, moved to HSE06's gap, without excitons, local fields, phonons or spin–orbit coupling", "program": "dft", "known_error": "We have no test on magnets, and in our tests on 54 other crystals with direct gaps over 1.2 eV, it missed the refractive index measured below the gap by 3% on average."}, "notes": ["In a magnet one shift for all transitions is crude, and those within an ion's own shell, which colour many such crystals, are missing. With Np, spin–orbit coupling could lower the edge by anything from almost nothing to about 1.2 eV, and no value from this spectrum is corrected for that. If p, d or f levels of Np form a band edge, spin–orbit coupling mixes them, which can brighten a weak or forbidden transition, though not one that parity forbids, and can shrink the spread between polarisations. r²SCAN+rVV10 misplaces the f levels of Np, so the transitions from or to them are unreliable.", "Spin–orbit coupling, which is left out, splits a partly filled f shell, and may change the gap and this spectrum markedly.", "The onsets share the error of HSE06's gap. We have no test on such magnets, and in our tests on four magnetic dioxides of actinides HSE06 missed the measured gap by 0.3 eV on average.", "The remaining notes are on the crystal's structure and ground state.", "A partly filled 5f shell has several states in r²SCAN, and a calculation can end in one that is up to 0.1 eV per atom above the lowest, with another gap and another ranking of the magnetic orders.", "The ground state's moments on neptunium are the spins alone, without the orbital moments that spin–orbit coupling brings. The real moments on neptunium, and their order, may be quite different, or they may vanish.", "r²SCAN puts the filled 5f levels of neptunium too high and the empty ones too low, so the real gap may be much wider than r²SCAN's, as it was by 1.5 to 2 eV in our tests of three dioxides.", "With spin–orbit coupling a gap in r²SCAN+rVV10 is usually too narrow, so it needn't be nearer the real one than the gap without.", "r²SCAN+rVV10 can choose the wrong magnetic order, or give one to a crystal that really has none."], "caution": "Some of these results are doubtful; see the notes after them.", "values": {"refractive_index_at_long_wavelengths": 1.8, "electronic_permittivity": 3.24, "refractive_index_at_589_nm": 1.84, "refractive_index_at_589_nm_by_polarisation": {"at 36° from c": 1.81, "at 35° from a": 1.85, "along b": 1.86}, "birefringence_at_long_wavelengths": 0.043, "birefringence_at_589_nm": 0.052, "abbe_number": 28, "onset_of_direct_absorption_at_1_per_μm_eV": 3.87, "onset_above_band_gap_eV": 0.63, "onset_of_direct_absorption_at_10_per_μm_eV": 4.92, "direct_absorption_at_589_nm_per_μm": 0, "efficiency_of_an_ideal_solar_cell_0.5_μm_thick_by_direct_absorption_percent": 0.5}, "structure": {"cell": {"a": 13.095, "b": 7.733, "c": 6.204, "beta": 91.66}, "sites": [["Cs", "4i", 0.3314, 0, 0.7387], ["Np", "2a", 0, 0, 0], ["Br", "8j", 0.0884, 0.2562, 0.7572], ["Cl", "4i", 0.164, 0, 0.2443]], "relaxed_in": "r²SCAN+rVV10", "starting_structure": "a calculated one from the Alexandria database"}, "ground_state": {"method": "r²SCAN+rVV10", "program": "dft", "energy_above_hull_meV_per_atom": 7, "magnetic_order": "antiferromagnetic", "kind_of_order_is_decided_in_this_method": false}, "notes_on_the_results": {"notes": ["Every transition is moved up by 1.51 eV, which makes the least direct gap 3.25 eV, as in HSE06. That is also its band gap.", "The transition across r²SCAN+rVV10's least direct gap is forbidden or nearly so: its Kane energy 2|p|²/m is under 0.01 eV. No transition at that point up to 3.0 eV higher has a mean Kane energy of 1 eV.", "Direct absorption that is under 1 per μm, but can still matter in a thick piece, begins at the least direct gap of 3.25 eV.", "Some polarisation reaches 1 per μm at 3.35 eV, but from 3.45 to 3.84 eV none does, and only at 4.04 eV do they all. The first polarisation lies at 34° from a and the last at 22° from a, 43° apart. In between, the strongest absorption falls back to 0.00 per μm, at 3.71 eV.", "Up to 10 eV, the mean ε₂, smoothed by 0.1 eV, has peaks of 0.71 at 4.3 eV, 3.3 at 6.1 eV, 1.5 at 6.7 eV and 2.6 at 7.7 eV.", "A weaker band lies below the main absorption, and the onset at 1 per μm may be either's.", "The remaining notes are on the crystal's structure and ground state.", "The magnetic order is undecided, since the lowest states are too close to rank with confidence.", "The gap depends on the order: in r²SCAN+rVV10 and on the same k-points, another state, with a net moment of 3.0 μB per formula unit, has a gap that is 0.18 eV narrower."]}, "run_times": {"this_property": ["HSE06 single point with band energies, 2 runs (18 atoms, 18 k-points, bands at 8 k-points, spin-polarised): 7.8 to 16 min each on 32 vCPUs (Intel Xeon).", "PBEsol+U single point, 2 runs (18 atoms, 6 k-points, spin-polarised): 43 to 75 s each on 4 vCPUs (Intel Xeon).", "PBEsol+U single point (18 atoms, 6 k-points, spin-polarised): 28 s on 16 vCPUs (AMD EPYC).", "PBEsol+U search for the lowest filling of the orbitals (18 atoms, 6 k-points, spin-polarised, light settings): 5.2 min on 4 vCPUs (Intel Xeon).", "r²SCAN+rVV10 single point with independent-particle optics, 2 runs (18 atoms, 72 k-points, spin-polarised): 5.6 min (1 k-point for the optics, 61 empty bands) and 19 min (131 empty bands, k·p interpolation between the k-points) on 16 vCPUs.", "Together these used 20 vCPU-hours."]}}